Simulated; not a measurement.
{"formula": "Au8GaGe2", "space_group": "P2/m", "property": "plasma frequency and Fermi velocity", "method": {"name": "r²SCAN", "program": "The DFT code and BoltzTraP2 26.3.1", "known_error": "In our tests on 28 metals, its plasma frequencies missed the measured ones by 13% in the median and were mostly too high, most of all in the magnets Fe and FeSn, at 1.7 and 2.6 times the measured."}, "notes": ["BoltzTraP2 interpolated the bands from 2068 irreducible k-points. The sums over the Fermi surface are at 300 K, without spin–orbit coupling. The plasma frequency is Drude's, unscreened. All electrons are taken to have one mean free path λ, which isn't calculated. Correlations that make electrons heavier are left out."], "structure": {"cell": {"a": 6.121, "b": 4.163, "c": 8.261, "beta": 105.61}, "sites": [["Au", "2m", 0.0887, 0, 0.6746], ["Au", "2m", 0.4336, 0, 0.1697], ["Au", "2n", 0.2183, 0.5, 0.3074], ["Au", "2n", 0.2382, 0.5, 0.9381], ["Ga", "1a", 0, 0, 0], ["Ge", "2n", 0.3337, 0.5, 0.626]], "relaxed_in": "r²SCAN", "starting_structure": "a calculated one from the Alexandria database"}, "values": {"plasma_frequency_eV": 5.94, "rms_fermi_velocity_1e5_m_per_s": 8.97, "resistivity_times_mean_free_path_1e-16_ohm_m2": 13.2, "lowest_plasma_frequency_eV": 5.65, "highest_plasma_frequency_eV": 6.1, "resistivity_times_mean_free_path_along_best_axis_1e-16_ohm_m2": 12.5, "resistivity_times_mean_free_path_along_worst_axis_1e-16_ohm_m2": 14.7}, "ground_state": {"method": "r²SCAN", "program": "dft", "energy_above_hull_meV_per_atom": 68, "magnetic_order": "none"}, "notes_on_the_results": {"notes": ["The plasma frequency is 6.10 eV along b, 6.05 at 7° from a and 5.65 at 7° from the normal to the ab plane, with a root mean square of 5.94. On their own k-mesh, these sums have 0.31 states per eV and atom at the Fermi level.", "The resistivity times λ is 12.5 × 10⁻¹⁶ Ω m² at 7° from a, 12.6 along b and 14.7 at 7° from the normal to the ab plane, with a harmonic mean of 13.2."]}, "run_times": {"this_property": ["r²SCAN single point with band energies, 9 runs (11 atoms, 240 k-points): from 15 s (bands at 112 k-points) to 36 s (bands at 757 k-points) on 16 vCPUs (AMD EPYC), summing to 4.0 min.", "BoltzTraP2, band interpolation and Boltzmann transport, 4 runs (11 atoms, 7 bands): from 11 s (112 irreducible k-points) to 34 s (2,068 irreducible k-points) on 4 vCPUs (AMD EPYC), summing to 73 s.", "Together these used 69 vCPU-minutes."]}}